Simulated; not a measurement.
{"material": "amorphous Al₇₄B₂₆ oxide", "family": "silicate glasses and oxynitrides", "design": {"base": "Al", "second": "B", "second_percent": 26, "third": null, "third_percent": 0, "fourth": null, "fourth_percent": 0, "nitrogen": 0}, "nominal_atomic_percent": {"Al": 29.6, "B": 10.4, "O": 60.0}, "method": "One cell of this glass, which learned potentials quenched from the melt and DFT then relaxed. One cell's values scatter about the glass's. Springs kept the hot anions from pairing. So fast a quench leaves more disorder than a real glass has, and the composition may really crystallise or unmix. VASP then calculated the cells in r²SCAN+rVV10 at one k-point, without spin. A cell counts as relaxed if no force is over 0.15 eV/Å. A learned potential proposes how the ions follow a strain or a field, and directions in which it slides are pinned. That can leave one cell's modulus a fifth too high. The moduli are Voigt's averages, an upper bound. Neighbours are counted within 1.32 times the cation's usual distance to its three nearest anions, and their means are over the cations. The mean bond length averages each kind of bond's median. The formation energy is from the elements' crystals and molecules, whose runs had their own cutoff and k-meshes, with no correction. The electrons' responses are plain r²SCAN's. The spectrum is of independent electrons on a finer mesh, with the empty bands raised by HSE06's shift. Tauc's line is fitted where α is 30,000 to 200,000 per cm, and no gap is given where it ends well below the cells' lowest transitions. The index is at 633 nm, from ε∞ in a finite field, with that spectrum's dispersion.", "check_against_measurements": {"summary": "Against measurements on dense films and bulk glasses of oxides and oxynitrides, this method's mean error, and its root-mean-square error in a change, were: density 1% low and 5% (45 cases); Young's modulus 18% low and 21% (29 cases); index 1% high and 3% (34 cases); dielectric constant κ 3% low and 37% (76 cases); Tauc gap 13% low and 23% (31 cases, and 1 with no value). Over amorphous materials of all sorts, they were 1% high and 2% for 50 bond lengths, and 1% high and 13% for 53 coordination numbers. No formation energy or thermal conductivity was compared.", "properties": {"density": {"bar": "met", "least_change_taken_as_resolved": "12%"}, "Young's modulus": {"bar": "missed, with an error in a change of 21% (23% among films), against a bar of 11% and 64% for predicting no change", "least_change_taken_as_resolved": "26%"}, "refractive index": {"bar": "missed, with an error in a change of 4.1% among films, against a bar of 3.5% and 19% for predicting no change", "least_change_taken_as_resolved": "7%"}, "dielectric constant κ": {"bar": "missed, with an error in a change of 37% (45% among films), against a bar of 15% and 90% for predicting no change", "least_change_taken_as_resolved": "45%"}, "Tauc gap": {"bar": "missed, with an error in a change of 23%, against a bar of 9% and 39% for predicting no change", "least_change_taken_as_resolved": "26%"}, "mean bond length": {"bar": "missed, with an error in a change of 2.7% among films, against a bar of 2% and 22% for predicting no change", "least_change_taken_as_resolved": "4%"}, "mean coordination number": {"bar": "missed, with an error in a change of 13% (15% among films), against a bar of 10% and 69% for predicting no change", "least_change_taken_as_resolved": "17%"}}}, "atoms_in_the_cell": {"Al": 30, "B": 10, "O": 60}, "density_g_per_cm3": 2.959, "youngs_modulus_gpa": 146.25, "mean_coordination": 4.175, "mean_bond_length_angstrom": 1.731, "formation_energy_ev_per_atom": -3.048, "bulk_modulus_gpa": 113.473, "shear_modulus_gpa": 56.898, "failures": [], "structure_from_the_learned_potential": {"cubic_cell_side_angstrom": 10.169, "positions_angstrom": {"Al": [[6.241, 6.03, 1.524], [5.364, 8.203, 5.27], [3.673, 7.06, 7.113], [7.557, 8.013, 2.877], [8.125, 5.341, 6.266], [0.969, 1.454, 5.765], [4.601, 3.366, 2.555], [5.9, 5.767, 4.413], [0.938, 5.875, 8.111], [4.975, 9.44, 9.795], [7.428, 3.114, 5.11], [9.635, 3.139, 7.808], [1.677, 6.802, 3.695], [2.008, 3.624, 3.605], [5.261, 4.391, 7.488], [4.412, 2.678, 5.563], [3.052, 0.775, 1.704], [3.015, 9.847, 7.583], [8.44, 9.936, 5.478], [6.96, 3.636, 9.865], [2.847, 5.612, 1.102], [0.205, 9.323, 3.798], [4.247, 8.157, 2.253], [4.278, 2.155, 9.617], [7.954, 9.283, 9.823], [9.332, 1.802, 10.114], [2.07, 4.47, 6.171], [1.322, 8.484, 9.125], [7.816, 6.216, 8.886], [2.99, 9.652, 4.679]], "B": [[10.017, 0.207, 7.939], [0.152, 5.471, 0.14], [1.765, 2.335, 9.851], [9.955, 8.782, 1.288], [6.221, 0.585, 5.73], [9.23, 7.899, 7.495], [9.348, 6.063, 2.302], [4.797, 6.61, 9.399], [7.187, 2.861, 2.641], [9.568, 2.467, 2.601]], "O": [[8.825, 6.886, 6.6], [3.949, 8.71, 6.391], [6.52, 0.002, 9.957], [7.998, 6.33, 2.293], [0.377, 7.554, 7.976], [7.399, 4.957, 4.735], [10.049, 1.467, 7.225], [1.212, 10.016, 8.296], [0.488, 2.73, 9.473], [9.22, 0.261, 9.209], [5.419, 7.793, 9.276], [1.509, 5.666, 9.968], [8.674, 3.645, 6.367], [8.619, 8.918, 4.006], [4.843, 6.451, 5.723], [5.489, 3.289, 8.971], [6.142, 2.698, 3.482], [6.973, 3.185, 1.36], [10.011, 0.536, 4.817], [6.564, 7.392, 4.243], [9.277, 9.335, 7.023], [4.477, 5.89, 8.276], [0.504, 9.488, 2.14], [0.406, 8.067, 0.326], [8.524, 8.748, 1.299], [4.338, 8.751, 3.901], [5.914, 3.469, 6.063], [2.926, 4.164, 2.021], [0.596, 2.948, 2.833], [1.975, 5.256, 4.456], [8.314, 2.884, 9.086], [0.715, 4.323, 7.385], [2.24, 6.119, 6.932], [9.504, 5.552, 9.2], [2.643, 0.577, 3.36], [4.115, 0.519, 8.77], [3.891, 9.427, 1.08], [2.399, 0.478, 6.091], [4.959, 1.003, 5.676], [4.375, 2.015, 1.27], [2.834, 6.976, 2.297], [9.892, 5.181, 1.376], [5.389, 5.121, 2.806], [10.169, 6.741, 3.117], [2.803, 2.995, 9.316], [6.967, 5.311, 7.639], [3.643, 3.778, 6.736], [8.203, 7.917, 8.691], [2.951, 8.212, 8.562], [5.967, 7.767, 1.853], [3.694, 3.066, 4.036], [8.402, 2.874, 3.366], [6.584, 9.422, 5.871], [1.855, 1.276, 0.532], [1.607, 8.407, 4.477], [4.456, 6.07, 0.464], [7.408, 1.301, 5.532], [6.96, 5.419, 0.025], [9.189, 1.629, 1.608], [1.49, 2.999, 5.288]]}}, "structure_relaxed_by_dft": {"cubic_cell_side_angstrom": 10.176, "positions_angstrom": {"Al": [[6.248, 6.04, 1.519], [5.37, 8.207, 5.273], [3.675, 7.06, 7.105], [7.564, 8.022, 2.876], [8.13, 5.335, 6.267], [0.975, 1.454, 5.776], [4.597, 3.379, 2.552], [5.901, 5.778, 4.404], [0.942, 5.874, 8.113], [4.988, 9.46, 9.822], [7.429, 3.114, 5.104], [9.641, 3.141, 7.809], [1.684, 6.803, 3.699], [2.019, 3.627, 3.61], [5.266, 4.387, 7.494], [4.416, 2.682, 5.566], [3.049, 0.778, 1.717], [3.014, 9.843, 7.599], [8.451, 9.938, 5.48], [6.966, 3.653, 9.864], [2.854, 5.622, 1.099], [0.219, 9.336, 3.807], [4.256, 8.168, 2.263], [4.278, 2.157, 9.625], [7.959, 9.289, 9.841], [9.321, 1.804, 10.12], [2.071, 4.472, 6.174], [1.325, 8.477, 9.14], [7.828, 6.221, 8.876], [3.002, 9.66, 4.695]], "B": [[10.027, 0.206, 7.952], [0.144, 5.455, 0.133], [1.76, 2.339, 9.861], [9.962, 8.785, 1.295], [6.226, 0.584, 5.709], [9.231, 7.907, 7.502], [9.35, 6.05, 2.302], [4.8, 6.625, 9.397], [7.188, 2.875, 2.635], [9.579, 2.48, 2.61]], "O": [[8.808, 6.885, 6.619], [3.951, 8.716, 6.391], [6.531, 0.015, 9.998], [7.999, 6.33, 2.301], [0.373, 7.556, 7.985], [7.389, 4.956, 4.744], [10.067, 1.471, 7.237], [1.212, 10.011, 8.31], [0.478, 2.736, 9.488], [9.224, 0.258, 9.224], [5.412, 7.819, 9.283], [1.507, 5.671, 9.979], [8.682, 3.639, 6.363], [8.636, 8.918, 4.009], [4.841, 6.456, 5.712], [5.488, 3.297, 8.985], [6.145, 2.704, 3.479], [6.974, 3.205, 1.352], [10.025, 0.535, 4.828], [6.567, 7.402, 4.237], [9.279, 9.343, 7.03], [4.5, 5.904, 8.265], [0.504, 9.496, 2.147], [0.405, 8.066, 0.334], [8.524, 8.748, 1.307], [4.349, 8.766, 3.907], [5.926, 3.445, 6.084], [2.927, 4.176, 2.025], [0.601, 2.96, 2.849], [1.977, 5.259, 4.463], [8.312, 2.886, 9.085], [0.72, 4.319, 7.387], [2.239, 6.123, 6.929], [9.508, 5.546, 9.19], [2.639, 0.571, 3.373], [4.121, 0.517, 8.784], [3.893, 9.44, 1.091], [2.4, 0.472, 6.109], [4.961, 1.002, 5.646], [4.369, 2.024, 1.275], [2.846, 6.986, 2.302], [9.866, 5.161, 1.36], [5.397, 5.126, 2.798], [0.019, 6.722, 3.103], [2.801, 2.996, 9.316], [6.971, 5.3, 7.643], [3.648, 3.783, 6.738], [8.204, 7.927, 8.712], [2.946, 8.202, 8.558], [5.971, 7.778, 1.847], [3.706, 3.076, 4.038], [8.406, 2.896, 3.367], [6.592, 9.424, 5.872], [1.864, 1.277, 0.538], [1.613, 8.41, 4.483], [4.461, 6.072, 0.455], [7.419, 1.296, 5.508], [6.965, 5.439, 0.015], [9.192, 1.641, 1.614], [1.504, 2.994, 5.295]]}}, "run_times": ["melt and quench on the learned potential PET-MAD-S 1.6 (with VASP's single points, to correct its pressure), 6 runs (100 atoms): 2,738 to 7,703 s each on 4 vCPUs (AMD EPYC, Intel Xeon).", "r²SCAN+rVV10 relaxation in VASP, 6 runs (100 atoms): 159 to 470 s each on 16 vCPUs (AMD EPYC, Intel Xeon).", "r²SCAN response to a field in VASP, 4 runs (100 atoms): 273 to 833 s each on 16 vCPUs (AMD EPYC, Intel Xeon).", "r²SCAN+rVV10 force constants in VASP, 4 runs (100 atoms): 369 to 530 s each on 16 vCPUs (AMD EPYC, Intel Xeon).", "r²SCAN+rVV10 elastic constants in VASP, 6 runs (100 atoms): 475 to 776 s each on 16 vCPUs (AMD EPYC, Intel Xeon).", "HSE06 levels in VASP, 4 runs (100 atoms): 90 to 142 s each on 16 vCPUs (AMD EPYC, Intel Xeon).", "r²SCAN optical spectrum in VASP, 4 runs (100 atoms): 263 to 770 s each on 16 vCPUs (AMD EPYC, Intel Xeon)."]}